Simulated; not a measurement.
{"material": "Zr₃Au on c-BN(001)", "family": "contacts to nitride semiconductors", "design": {"semiconductor": "c-BN", "face": "(001)", "contact": "Zr3Au"}, "name": "Zr₃Au on c-BN(001)", "semiconductor": "c-BN", "semiconductor_face": "(001)", "contact": "Zr3Au", "contact_structure": "relaxed from COD 1510331", "contact_space_group": "Pm-3n", "spin": "none, so any magnetic order is left out", "terminating_element": null, "segregated_element": null, "method": "Periodic cells of alternating semiconductor and contact, each with two interfaces and its own orientation of the contact, which takes the strain. The learned potential PET-MAD chose each cell's endings and arrangement. Our DFT code then relaxed all but the semiconductor's middle in r²SCAN (PAW, 480 eV). A barrier joins r²SCAN's Fermi level to the bulk's HSE06 band edges through the electrostatic potential in that middle, with spin–orbit coupling in the valence edge. It and the interface energy are means of the cell's two interfaces. The interface energy is against the bulk semiconductor and the strained contact, whose strain energy is the learned potential's, at the chemical potentials given, which are in the middle of any range that is left free, and against the pure element for any added atoms. That with no reservoir has each cell at the potentials that favour it least, of those that the two crystals allow. A relaxation has settled once its forces are under 0.12 eV/Å and the next step promises under 0.03 eV, or once they are under 0.35 eV/Å and two steps have gained under 0.03 eV.", "check_against_measurements": {"summary": "This method failed its comparison with measurements on such contacts. Against published electron barriers of 13 contacts on GaN and AlN, it was 1.16 eV off (root mean square), though studies of n-type and p-type layers differ by more than that among themselves. Within one study, the difference between two contacts was 1.00 eV off, which is worse than the 0.42 eV of predicting none. AlGaN₂, BN, most compounds and interface energies are unchecked. That comparison came before the search was made to favour stoichiometric faces, and a rerun of most of its cases was still worse than predicting none. The calculated gaps of GaN and AlN are 3.15 and 5.61 eV, against a measured 3.43 (Liu et al., MRS Proceedings) and 6.02 (Physical Review B 82, 075208, 2010). So these values are this method's, and aren't known to be a real contact's.", "properties": {}}, "notes": ["with one cell, the barrier is that of the arrangement found, and another search could give a different one", "every interface is clean and at 0 K; the search lets the outer 3 to 4 Å of each crystal mix, which for a reactive metal can take up most or all of the contact, as that may be only 11 Å thick", "the search is short and can miss the lowest arrangement, and the barriers have no image lowering or band bending", "the k-mesh is shifted to leave out the zone's centre, so states at a band's very edge aren't sampled; a negative barrier means that the Fermi level lies in the band, and its size is rough", "VASP supplied the band edges' small steps from the k-mesh to the true extrema, and the spin–orbit shift", "in choosing the cells, any more or less N than a stoichiometric face has was priced at whichever end of the semiconductor's range of chemical potentials favours it least"], "electron_barrier_eV": 2.87, "hole_barrier_eV": 2.91, "hse06_band_gap_eV": 5.78, "interface_energy_J_per_m2": 2.58, "interface_energy_with_no_reservoir_J_per_m2": 3.29, "values_are": "means over the cells", "cells_without_a_result": 0, "barrier_standard_error_eV": 0.27, "barrier_standard_error_is": "from the 0.27 eV by which such a contact's cells usually scatter", "chemical_potentials_against_the_elements_eV": {"B": -1.32, "N": -1.32, "Zr": -0.26, "Au": -0.77}, "cells": [{"contact_face": "(100)", "contact_strains_percent": [3.7, 3.7], "area_angstrom2": 32.6, "formula": "Au6B45N47Zr17", "electron_barrier_eV": 2.87, "hole_barrier_eV": 2.91, "interface_energy_J_per_m2": 2.58, "rough_electron_barriers_at_the_semiconductors_upper_and_lower_faces_from_the_field_in_its_middle_eV": [2.99, 2.75], "k_mesh": [6, 6, 1], "largest_force_eV_per_angstrom": 0.236, "relaxation_settled": true, "thickest_mixed_layer_angstrom": 0.0, "contact_atoms": 23, "contact_atoms_over_3.6_angstrom_from_the_semiconductors": 15, "structure_from_the_learned_potential": {"lattice_angstrom": [[2.555, 5.11, 0.0], [-5.11, 2.555, 0.0], [1.089, -2.246, 32.029]], "species": ["Zr", "Zr", "Au", "Au", "Zr", "Zr", "Zr", "N", "N", "N", "N", "B", "B", "B", "B", "B", "N", "N", "N", "N", "N", "B", "B", "B", "B", "B", "N", "N", "N", "N", "N", "B", "B", "B", "B", "B", "N", "N", "N", "N", "N", "B", "B", "B", "B", "B", "N", "N", "N", "N", "N", "B", "B", "B", "B", "B", "N", "N", "N", "N", "N", "B", "B", "B", "B", "B", "N", "N", "N", "N", "N", "B", "B", "B", "B", "B", "N", "N", "N", "N", "N", "B", "B", "B", "B", "B", "N", "N", "N", "N", "N", "B", "B", "B", "B", "B", "N", "N", "N", "Au", "Zr", "Zr", "Zr", "Zr", "Zr", "Au", "Zr", "Au", "Zr", "Zr", "Zr", "Au", "Zr", "Zr", "Zr"], "cartesian_positions_angstrom": [[-1.868, 2.938, -12.373], [-0.662, 5.473, -12.25], [1.22, 2.933, -12.083], [-1.368, 1.082, -10.194], [-3.391, 3.696, -9.838], [-2.17, 6.317, -9.69], [-0.286, 3.718, -9.549], [1.296, 2.691, -8.203], [-3.866, 2.553, -8.097], [-1.282, 2.469, -8.134], [-1.247, 5.1, -8.108], [-2.531, 2.511, -7.295], [0.004, 2.54, -7.308], [-2.579, 5.123, -7.278], [-4.827, 2.563, -7.064], [-0.29, 5.11, -7.054], [-2.56, 3.832, -6.338], [0.004, 1.273, -6.342], [0.0, 3.833, -6.333], [-2.562, 6.407, -6.318], [0.012, 6.368, -6.318], [-1.271, 1.271, -5.404], [-1.301, 3.824, -5.402], [1.273, 3.845, -5.402], [-3.805, 3.843, -5.401], [-1.274, 6.384, -5.369], [-1.277, 2.552, -4.52], [-3.833, 5.115, -4.525], [-1.28, 5.106, -4.508], [1.283, 5.112, -4.509], [-3.826, 2.556, -4.516], [0.003, 5.108, -3.595], [-2.552, 2.556, -3.601], [-2.56, 5.11, -3.602], [0.007, 0.002, -3.595], [0.006, 2.556, -3.608], [0.0, 6.387, -2.71], [-2.555, 3.832, -2.71], [-2.555, 6.387, -2.71], [0.0, 1.278, -2.71], [0.0, 3.832, -2.71], [1.278, 3.832, -1.807], [-1.278, 1.278, -1.807], [-1.278, 3.832, -1.807], [-1.278, 6.387, -1.807], [-3.832, 3.832, -1.807], [1.278, 5.11, -0.903], [-1.278, 2.555, -0.903], [-1.278, 5.11, -0.903], [-3.832, 2.555, -0.903], [-3.832, 5.11, -0.903], [-2.555, 5.11, 0.0], [0.0, 0.0, 0.0], [0.0, 2.555, 0.0], [0.0, 5.11, 0.0], [-2.555, 2.555, 0.0], [-2.555, 6.387, 0.903], [0.0, 1.278, 0.903], [0.0, 3.832, 0.903], [0.0, 6.387, 0.903], [-2.555, 3.832, 0.903], [-1.278, 3.832, 1.807], [-1.278, 6.387, 1.807], [-3.832, 3.832, 1.807], [1.278, 3.832, 1.807], [-1.278, 1.278, 1.807], [-1.278, 5.11, 2.71], [-3.832, 2.555, 2.71], [-3.832, 5.11, 2.71], [1.278, 5.11, 2.71], [-1.278, 2.555, 2.71], [-0.003, 2.551, 3.613], [-0.004, 5.107, 3.594], [-2.555, 2.554, 3.595], [-2.548, 5.121, 3.593], [0.004, 0.003, 3.607], [-2.554, 3.84, 4.492], [-0.012, 6.375, 4.512], [-0.01, 1.268, 4.526], [-0.003, 3.84, 4.517], [-2.544, 6.396, 4.517], [-3.823, 3.844, 5.378], [-1.297, 3.852, 5.387], [1.298, 3.849, 5.388], [-1.312, 1.253, 5.404], [-1.266, 6.382, 5.429], [-3.798, 5.12, 6.256], [-1.327, 2.562, 6.27], [1.262, 5.092, 6.343], [-3.814, 2.556, 6.349], [-1.277, 5.083, 6.384], [-0.009, 2.562, 7.035], [-2.546, 2.762, 7.13], [-2.566, 5.252, 7.24], [-0.001, 4.848, 7.25], [-0.003, 0.05, 7.246], [-0.007, 1.422, 7.978], [-2.624, 6.442, 8.184], [0.017, 5.244, 8.654], [-2.594, 3.358, 9.191], [0.477, 3.151, 9.211], [-0.72, 0.55, 9.692], [-1.36, 5.802, 10.062], [-1.484, 2.723, 11.839], [-3.95, 4.056, 11.983], [0.953, 4.534, 12.05], [-1.519, 5.938, 13.194], [-2.803, 3.321, 14.601], [-0.946, 0.77, 14.586], [0.325, 3.332, 14.643], [-1.559, 5.872, 16.065], [0.988, 4.589, 17.209], [-1.551, 2.68, 17.327], [-4.038, 3.946, 17.219], [-1.476, 5.759, 19.145]]}, "structure_relaxed_in_r2scan": {"lattice_angstrom": [[2.555, 5.11, 0.0], [-5.11, 2.555, 0.0], [1.276, -2.245, 31.972]], "species": ["Zr", "Zr", "Au", "Au", "Zr", "Zr", "Zr", "N", "N", "N", "N", "B", "B", "B", "B", "B", "N", "N", "N", "N", "N", "B", "B", "B", "B", "B", "N", "N", "N", "N", "N", "B", "B", "B", "B", "B", "N", "N", "N", "N", "N", "B", "B", "B", "B", "B", "N", "N", "N", "N", "N", "B", "B", "B", "B", "B", "N", "N", "N", "N", "N", "B", "B", "B", "B", "B", "N", "N", "N", "N", "N", "B", "B", "B", "B", "B", "N", "N", "N", "N", "N", "B", "B", "B", "B", "B", "N", "N", "N", "N", "N", "B", "B", "B", "B", "B", "N", "N", "N", "Au", "Zr", "Zr", "Zr", "Zr", "Zr", "Au", "Zr", "Au", "Zr", "Zr", "Zr", "Au", "Zr", "Zr", "Zr"], "cartesian_positions_angstrom": [[-1.987, 2.878, -12.401], [-0.735, 5.418, -12.18], [1.168, 2.976, -12.062], [-1.4, 1.194, -10.15], [-3.449, 3.744, -9.823], [-2.201, 6.343, -9.63], [-0.279, 3.796, -9.48], [1.298, 2.674, -8.203], [-3.864, 2.559, -8.094], [-1.278, 2.499, -8.141], [-1.261, 5.111, -8.079], [-2.534, 2.526, -7.305], [0.004, 2.536, -7.299], [-2.574, 5.116, -7.266], [-4.888, 2.56, -7.106], [-0.225, 5.123, -7.089], [-2.554, 3.829, -6.333], [0.001, 1.274, -6.335], [0.006, 3.836, -6.328], [-2.563, 6.401, -6.306], [0.012, 6.378, -6.312], [-1.274, 1.27, -5.423], [-1.292, 3.825, -5.422], [1.272, 3.839, -5.418], [-3.807, 3.836, -5.427], [-1.281, 6.391, -5.389], [-1.278, 2.552, -4.521], [-3.833, 5.108, -4.518], [-1.282, 5.108, -4.51], [1.278, 5.11, -4.512], [-3.828, 2.56, -4.508], [0.0, 5.109, -3.61], [-2.552, 2.554, -3.61], [-2.558, 5.11, -3.61], [-0.002, 0.001, -3.61], [-0.0, 2.555, -3.616], [0.0, 6.387, -2.71], [-2.555, 3.832, -2.71], [-2.555, 6.387, -2.71], [0.0, 1.278, -2.71], [0.0, 3.832, -2.71], [1.278, 3.832, -1.807], [-1.278, 1.278, -1.807], [-1.278, 3.832, -1.807], [-1.278, 6.387, -1.807], [-3.832, 3.832, -1.807], [1.278, 5.11, -0.903], [-1.278, 2.555, -0.903], [-1.278, 5.11, -0.903], [-3.832, 2.555, -0.903], [-3.832, 5.11, -0.903], [-2.555, 5.11, 0.0], [0.0, 0.0, 0.0], [0.0, 2.555, 0.0], [0.0, 5.11, 0.0], [-2.555, 2.555, 0.0], [-2.555, 6.387, 0.903], [0.0, 1.278, 0.903], [0.0, 3.832, 0.903], [0.0, 6.387, 0.903], [-2.555, 3.832, 0.903], [-1.278, 3.832, 1.807], [-1.278, 6.387, 1.807], [-3.832, 3.832, 1.807], [1.278, 3.832, 1.807], [-1.278, 1.278, 1.807], [-1.278, 5.11, 2.71], [-3.832, 2.555, 2.71], [-3.832, 5.11, 2.71], [1.278, 5.11, 2.71], [-1.278, 2.555, 2.71], [-0.003, 2.559, 3.617], [-0.004, 5.108, 3.61], [-2.556, 2.551, 3.608], [-2.552, 5.114, 3.609], [0.006, 0.0, 3.617], [-2.556, 3.833, 4.495], [-0.005, 6.378, 4.519], [-0.006, 1.274, 4.522], [0.002, 3.841, 4.514], [-2.537, 6.393, 4.519], [-3.824, 3.843, 5.4], [-1.295, 3.851, 5.394], [1.304, 3.837, 5.409], [-1.308, 1.26, 5.427], [-1.256, 6.378, 5.452], [-3.804, 5.112, 6.266], [-1.321, 2.571, 6.28], [1.272, 5.094, 6.337], [-3.807, 2.557, 6.36], [-1.277, 5.085, 6.38], [-0.01, 2.582, 7.064], [-2.538, 2.794, 7.155], [-2.567, 5.198, 7.265], [0.006, 4.84, 7.249], [-0.002, 0.038, 7.278], [-0.012, 1.429, 8.007], [-2.626, 6.422, 8.205], [0.014, 5.229, 8.646], [-2.59, 3.368, 9.209], [0.488, 3.158, 9.244], [-0.784, 0.587, 9.712], [-1.377, 5.843, 10.112], [-1.397, 2.762, 11.825], [-3.803, 3.95, 11.912], [1.157, 4.403, 12.053], [-1.361, 5.832, 13.239], [-2.675, 3.191, 14.585], [-0.798, 0.631, 14.534], [0.469, 3.202, 14.646], [-1.404, 5.752, 16.072], [1.128, 4.452, 17.192], [-1.448, 2.588, 17.256], [-3.909, 3.811, 17.218], [-1.359, 5.743, 19.143]]}}], "notes_on_the_results": {"notes": ["the search could add or remove atoms at the chemical potentials given, as if from a reservoir, and the interface energy includes what that gained; had the two crystals been their only source, with pure elements left over, the same cells would give 3.29 J/m², or less if those elements reacted in turn"]}, "run_times": ["structure search with the learned potential PET-MAD (115 atoms): 599 s on 16 vCPUs (Intel Xeon).", "r²SCAN relaxation in our DFT code (115 atoms): 183 s on 16 vCPUs (Intel Xeon).", "r²SCAN single point in our DFT code (115 atoms): 358 s on 16 vCPUs (AMD EPYC)."]}